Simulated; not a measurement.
{"formula": "Ba2Sr4Bi3O2", "space_group": "I4/mmm", "property": "electric field gradients and quadrupole couplings", "method": {"name": "r²SCAN+rVV10", "program": "dft", "known_error": "In our tests on 74 crystals, 83 quadrupole couplings of various elements lay typically 10% from the measured ones, and within 25% four times in five, though small ones can be far off."}, "notes": ["The gradients are for atoms at rest. Vzz is the tensor's principal value of largest size. A coupling is the size of eQVzz/h, for the isotope's tabulated quadrupole moment Q (Stone, IAEA, INDC(NDS)-0833, 2021, and for Bi arXiv:2503.19488). A site's number counts its element's sites in the structure's order. The gradients are calculated with harder PAW data than usual, which can change the gradients at elements other than Bi by about a tenth.", "Spin–orbit coupling is left out, which can move the gradients at and beside Bi. In our tests it moved some heavy elements' by next to nothing, and Bi's in Bi₂Se₃ by over half."], "caution": "Some of these results are doubtful; see the notes after them.", "values": {"sites": {"Ba": {"Vzz_1e21_V_per_m2": -9.77, "asymmetry": 0.0, "isotope": "137Ba", "quadrupole_coupling_size_MHz": 55.8, "highest_NQR_line_MHz": 27.9}, "Sr": {"Vzz_1e21_V_per_m2": -8.08, "asymmetry": 0.33, "isotope": "87Sr", "quadrupole_coupling_size_MHz": 59.6, "highest_NQR_line_MHz": 9.84}, "Bi1": {"Vzz_1e21_V_per_m2": 10.2, "asymmetry": 0.0, "Vzz_axis": "along c", "isotope": "209Bi", "quadrupole_coupling_size_MHz": 104, "highest_NQR_line_MHz": 17.4}, "Bi2": {"Vzz_1e21_V_per_m2": -1.96, "asymmetry": 0.0, "Vzz_axis": "along c (towards a neighbouring Ba)", "isotope": "209Bi", "quadrupole_coupling_size_MHz": 20.0, "highest_NQR_line_MHz": 3.33}, "O": {"Vzz_1e21_V_per_m2": -0.94, "asymmetry": 0.0, "isotope": "17O", "quadrupole_coupling_size_MHz": 0.583, "highest_NQR_line_MHz": 0.175}}}, "structure": {"cell": {"a": 5.083, "c": 27.564}, "sites": [["Ba", "4e", 0, 0, 0.3082], ["Sr", "8g", 0, 0.5, 0.0824], ["Bi", "2a", 0, 0, 0], ["Bi", "4e", 0, 0, 0.1723], ["O", "4e", 0, 0, 0.401]], "relaxed_in": "r²SCAN+rVV10", "starting_structure": "a calculated one from the Alexandria database"}, "ground_state": {"method": "r²SCAN+rVV10", "program": "dft", "energy_above_hull_meV_per_atom": 91, "magnetic_order": "none"}, "notes_on_the_results": {"notes": ["At Bi2, a coarser mesh of k-points changes the gradient by 18%.", "By Löwdin's projections, Bi1's p orbital along the axis of Vzz holds 1.24 electrons, and the two across it 1.33 each on average; Bi2's p orbital along the axis of Vzz holds 1.31 electrons, and the two across it 1.26 each on average. These counts move charge from anions to cations, so they compare only between sites with like neighbours, and to about 0.03 electron. In our tests an imbalance of under 0.2 electron followed the gradient poorly.", "At Ba, Sr and O, a coarser mesh of k-points may change the gradient by up to a quarter, or by 0.04 × 10²¹ V/m² where it is small.", "The remaining notes are on the crystal's structure and ground state.", "Spin–orbit coupling takes the ground state's density of states at the Fermi level from 0.49 to 0.34 per eV per atom."]}, "run_times": {"this_property": ["r²SCAN+rVV10 single point with electric field gradients (11 atoms, 675 k-points, 800 eV cutoff): 42 s on 16 vCPUs (AMD EPYC).", "r²SCAN+rVV10 single point with electric field gradients (11 atoms, 256 k-points, 800 eV cutoff): 2.1 min on 4 vCPUs (AMD EPYC).", "r²SCAN+rVV10 single point (11 atoms, 256 k-points): 45 s on 4 vCPUs (AMD EPYC).", "Together these used 23 vCPU-minutes."]}}